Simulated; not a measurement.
{"formula": "VWCr2", "space_group": "P4/mmm", "property": "plasma frequency and Fermi velocity", "method": {"name": "r²SCAN", "program": "The DFT code and BoltzTraP2 26.3.1", "known_error": "In our tests on 28 metals, its plasma frequencies missed the measured ones by 13% in the median and were mostly too high, most of all in the magnets Fe and FeSn, at 1.7 and 2.6 times the measured."}, "notes": ["BoltzTraP2 interpolated the bands from 858 irreducible k-points. The sums over the Fermi surface are at 300 K, without spin–orbit coupling. The plasma frequency is Drude's, unscreened. All electrons are taken to have one mean free path λ, which isn't calculated. Correlations that make electrons heavier are left out.", "These are the figures of the magnetic order that is given, and can change much with that order.", "The remaining notes are on the crystal's structure and ground state.", "r²SCAN puts the magnetic metals Cr, Fe and Co too low in energy beside many of their compounds, so one that has been made can seem unstable, most of all where that element is among its competing phases.", "r²SCAN can give a metal moments that are too large, or that the real one lacks, and can choose the wrong order."], "values": {"plasma_frequency_eV": 5.96, "rms_fermi_velocity_1e5_m_per_s": 6.06, "resistivity_times_mean_free_path_1e-16_ohm_m2": 9.32, "lowest_plasma_frequency_eV": 5.94, "highest_plasma_frequency_eV": 6.01, "resistivity_times_mean_free_path_along_best_axis_1e-16_ohm_m2": 9.18, "resistivity_times_mean_free_path_along_worst_axis_1e-16_ohm_m2": 9.4, "spin_polarisation_of_current_percent": -29}, "structure": {"cell": {"a": 4.209, "c": 2.982}, "sites": [["V", "1a", 0, 0, 0], ["W", "1c", 0.5, 0.5, 0], ["Cr", "2e", 0, 0.5, 0.5]], "relaxed_in": "r²SCAN", "starting_structure": "a calculated one from the Alexandria database"}, "ground_state": {"method": "r²SCAN", "program": "dft", "energy_above_hull_meV_per_atom": 100, "magnetic_order": "ferrimagnetic"}, "notes_on_the_results": {"notes": ["The plasma frequency is 5.94 eV in the ab plane and 6.01 along c, with a root mean square of 5.96.", "The resistivity times λ is 9.40 × 10⁻¹⁶ Ω m² in the ab plane and 9.18 along c, with a harmonic mean of 9.32.", "The mean plasma frequency is 3.55 eV for the majority spin and 4.79 eV for the minority spin, which add in squares. In these sums the two spins have 0.14 and 0.35 states per eV and atom, with root-mean-square velocities of 6.69 and 5.78 × 10⁵ m/s. With one relaxation time, the current's spin polarisation is 29%, in favour of the minority spin."]}, "run_times": {"this_property": ["r²SCAN single point with band energies, 5 runs (4 atoms, 3,872 k-points, spin-polarised): from 7 s (bands at 336 k-points) to 14 s (bands at 150 k-points) on 16 vCPUs, summing to 51 s.", "BoltzTraP2, band interpolation and Boltzmann transport, 3 runs (4 atoms, 12 bands): from 18 s (150 irreducible k-points) to 21 s (858 irreducible k-points) on 4 vCPUs (Intel Xeon), summing to 58 s.", "Together these used 17 vCPU-minutes."]}}